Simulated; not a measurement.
{"property": "capture of carriers at a defect's level", "host": "β-Si₃N₄", "formula": "Si3N4", "space_group": "P6_3/m", "defect": "Ti on a site of Si next to an interstitial H", "symbol": "Ti_Si–H_i", "level": "(-2/-3)", "method": "Every value is calculated by DFT, and not measured, in our plane-wave PAW DFT code. Each is under its method's name: the screened hybrid HSE06; DD-r²SCAN, which is r²SCAN with a share of 1/ε∞ = 0.248 of unscreened exact exchange; the middle-range hybrid HISS; or plain r²SCAN, whose gap is too narrow. The cell has 168 sites, on r²SCAN's lattice, with one mean-value k-point and smooth cutoffs centred on 480 eV (HSE06 and HISS) and 510 eV (DD-r²SCAN and r²SCAN). Each charge's start came from a search of many sites, shapes and spins in r²SCAN and HSE06, on an earlier build. HSE06 relaxed those starts. To find two states that a downhill path joins, one charge's structure is then given the other charge and relaxed. Each method relaxed both states at those spins, and followed each along the line through the minima, with closed shells kept unpolarised. Lower electronic states were searched for at both minima's structures, and not at the other points. The points take a looser SCF tolerance than the default, which moved a test's energy by under 0.2 meV. Where the carrier leaves its orbital on the defect, the difference of the two curves is extended as a straight line. Levels have Kumagai and Oba's correction (Phys. Rev. B 89, 195205), and count from that method's own band edges. The ions beyond the cell are added, as a second vibration that a point charge displaces, to the relaxation energies, Huang–Rhys factors, light, barriers and cross-sections. Cross-sections follow Alkauskas, Yan and Van de Walle (Phys. Rev. B 90, 075202), on each method's anharmonic curves. All take HSE06's electron–phonon coupling with the bands within 26 meV of the edge, uncorrected for the cell's charge, and a point charge's Sommerfeld factor at HSE06's harmonic mean mass. That analysis is by our own code. There is no spin–orbit coupling, dispersion term, vibrational entropy or narrowing of the gap by vibrations.", "lab_check": {"result": "This kind missed most of the marks that were set before it was compared with measurements. Only its levels passed. The figures are HSE06's, mostly for Si, Ge and GaN, and no gate oxide or silicon nitride was checked.", "levels": "Passed in HSE06 and DD-r²SCAN, and missed in the other two. 55 of 57 were found, and missed by 0.13 eV on average (10% of the gap), and by up to 0.67. DD-r²SCAN's missed by 0.13, HISS's by 0.18 and r²SCAN's by 0.28. Differences within a host missed by 0.14 eV, which is 90% of their mean size, though those over 0.2 eV had the right sign in 93% of pairs. The only three in oxides (Ga₂O₃ and ZnO) were all about 0.4 eV too shallow (34 to 71% of their depth). HSE06's gaps of GaN and AlN are 8% too narrow, and the other hybrids' 5 to 16% too wide. Oxides' gaps may be further off.", "relaxation_energies": "Missed. 20 were too large by 0.17 eV on average (53% of the measured mean), as an offset and not a factor, and the other hybrids' were larger still. In GaN about 0.07 eV of that comes from how the measured ones are defined. Changes within a host were good to 28%, and those over 0.1 eV had the right sign in 96% of pairs. Ten phonon energies were 37% too low, largely as they leave out the ions beyond the cell.", "light": "Missed. All 16 energies were too low, by 0.45 eV on average (17%; DD-r²SCAN's missed by 12% and HISS's by 11%) and by up to 1.3 in ZnO, though changes over 0.2 eV within a host all had the right sign. Ten widths in GaN were within 11% on average, but their order was unreliable.", "cross_sections": "Missed badly. 30 of 44 got a value. The 16 that release under three times their relaxation energy were off by a median factor of 10, and by up to 10⁵. The other 14 were off by a median factor of about 6,000, and by up to 10¹⁰ or more, nearly all too low, as were all 7 at attractive centres.", "barriers": "Missed. The cross-sections' own had a value for only 11, which missed by 0.02 eV on average, or as much as their size. Of the 16 classical barriers on the curves, 8 were under 0.1 eV, and the rest were 0.12 to 2.3 eV. So a high barrier or a small cross-section here doesn't show that the real capture is slow."}, "known_error": "A random sample, of 69 levels of 25 defects, was repeated in HSE06 in a cell about twice as large, at one k-point. In gaps over 2 eV the levels moved by 0.3% of the gap on average, the relaxation energies by 1.5% of their mean and the barriers by 5% of theirs. In narrower gaps those were 1.3%, 7% and 27%, the last mostly in a few cases. Cross-sections typically moved under twofold, but at worst by over 10⁵ (in Ge). By the later, fuller set of those repeats, about one in nine distances between the minima, and one in seven Huang–Rhys factors, moved by 10% or more. Searching 26 crossings in all coordinates changed their barriers by about 20% of their mean, and lowered 5 by over 0.1 eV. In a small cell, VASP's HSE06 repeated 172 sums of the two relaxation energies to 0.3% of their mean in the wider gaps, and to 0.5% in the narrower. In one more it ended in another electronic state, and was 55% higher. A barrier that rests on an extended curve is rough. Searching 61 defects again, with three times the random moves, found a lower state at 7 of their 183 stable charges (4%).", "definitions": "Q is the mass-weighted distance along the straight line from the higher charge's minimum (x = 0) to the lower's (x = 1). A charge's relaxation energy is its energy at the other's structure above its own minimum. Its phonon energy is from the cell's curvature along Q about that minimum, and its Huang–Rhys factor counts the phonons in its relaxation. A barrier on the curves is the least classical energy at which the two states meet, with the carrier at its band's edge. Tunnelling or a crossing off the line can make a real activation energy far lower, and a repulsive centre's field adds to it. Marcus's is (released − λ)²/4λ, for the mean relaxation energy λ, where the two are within twofold. A capture is inverted if it releases more than the final charge's relaxation energy. Light's energies are vertical ones, between the level and that band's edge. They're given where they lie in the gap and both charges keep the carrier on the defect, and don't show that it glows. A width is at half height, for a Gaussian. It takes one vibration along the line for all those in the cell, and so is narrower than they would give wherever soft and stiff ones both take part. A cross-section is for direct capture by many phonons alone, into one final structure, and is the coefficient over √(3kT/m), with the density-of-states mass. It leaves out capture through excited or hydrogen-like states, other vibrations, Auger capture and light, so a real one can be far larger. The carrier is taken to be in its band, though many oxides trap holes by themselves. A host's atom between the sites, with an empty site beside it, has sometimes just swung aside by about 1 Å, with its bonds whole. A small v is a vacancy.", "notes_with_values_in_HSE06_unless_they_name_another_method": ["Some of these results are doubtful; see the notes after them."], "band_gap_eV": {"HSE06": 5.77, "DD-r²SCAN": 6.95, "HISS": 6.62, "r²SCAN": 4.99}, "level_above_valence_band_eV": {"HSE06": 5.32, "DD-r²SCAN": 6.06, "HISS": 6.15, "r²SCAN": 4.6}, "distance_between_the_minima_u½Å": {"HSE06": 2.21, "DD-r²SCAN": 2.2, "HISS": 2.12, "r²SCAN": 2.16}, "longest_move_of_an_atom_Å": {"HSE06": 0.19, "DD-r²SCAN": 0.18, "HISS": 0.18, "r²SCAN": 0.21}, "part_of_each_relaxation_energy_from_ions_beyond_the_cell_eV": 0.21, "states": [{"charge": -2, "net_spin_μB": 1, "structure_in_HSE06": "One H lies between the sites, with 1 Si at 1.71 Å and 1 Ti at 1.98 Å. One Ti lies on a 4-fold site of Si, with 4 N at 1.95 to 2.02 Å and 1 H at 1.98 Å. Those two atoms are 1.98 Å apart.", "relaxation_energy_eV": {"HSE06": 1.39, "DD-r²SCAN": 1.44, "HISS": 1.43, "r²SCAN": 1.33}, "phonon_energy_meV": {"HSE06": 46, "DD-r²SCAN": 47, "HISS": 48, "r²SCAN": 45}, "Huang_Rhys_factor": {"HSE06": 27.0, "DD-r²SCAN": 28.0, "HISS": 27.0, "r²SCAN": 26.0}}, {"charge": -3, "net_spin_μB": 0, "structure_in_HSE06": "One H lies between the sites, with 1 Si at 1.72 Å and 1 Ti at 1.89 Å. One Ti lies 0.40 Å from a 4-fold site of Si, with 1 H at 1.89 Å, 4 N at 1.94 to 2.07 Å and 1 Si at 2.41 Å. Those two atoms are 1.89 Å apart.", "relaxation_energy_eV": {"HSE06": 1.17, "DD-r²SCAN": 1.26, "HISS": 1.24, "r²SCAN": 1.09}, "phonon_energy_meV": {"HSE06": 46, "DD-r²SCAN": 48, "HISS": 50, "r²SCAN": 46}, "Huang_Rhys_factor": {"HSE06": 22.0, "DD-r²SCAN": 23.0, "HISS": 22.0, "r²SCAN": 21.0}}], "electron_capture": {"reaction": "Ti_Si–H_i(-2) + e⁻ → Ti_Si–H_i(-3)", "centre": "repulsive", "energy_released_eV": {"HSE06": 0.44, "DD-r²SCAN": 0.89, "HISS": 0.48, "r²SCAN": 0.39}, "barrier_on_the_curves_eV": {"DD-r²SCAN": 0.04}, "Marcus's_barrier_eV": {"HSE06": 0.14, "DD-r²SCAN": 0.04, "HISS": 0.14, "r²SCAN": 0.14}, "absorbed_light_that_frees_the_carrier_eV": {"HSE06": 1.83, "DD-r²SCAN": 2.33, "HISS": 1.91, "r²SCAN": 1.72}, "doubts_on_the_cross_section": "A point charge overstates the repulsion of so heavy or weakly screened a carrier.", "direct_multiphonon_cross_section_at_300_K_cm²": {"HSE06": 4.9e-22, "DD-r²SCAN": 2e-20, "HISS": 4.2e-22, "r²SCAN": 4.5e-22}, "its_range_among_the_hybrids_in_decades": 1.7, "in_HSE06": {"coupling_eV_per_u½Å": 0.026, "coupling_taken_at": "Ti_Si–H_i(-3)", "Sommerfeld_factor_at_300_K": 1.1e-05, "coefficient_at_300_K_cm³_per_s": 6.8e-15, "cross_section_cm²": {"150 K": 3.7e-24, "450 K": 6.1e-21}, "its_activation_energy_near_300_K_eV": 0.17}}, "hole_capture": {"reaction": "Ti_Si–H_i(-3) + h⁺ → Ti_Si–H_i(-2)", "centre": "attractive", "energy_released_eV": {"HSE06": 5.32, "DD-r²SCAN": 6.06, "HISS": 6.15, "r²SCAN": 4.6}, "barrier_rests_on_an_extended_curve_in": "HSE06 and r²SCAN", "barrier_on_the_curves_eV": {"HSE06": "over 2.5", "DD-r²SCAN": "over 2.5", "HISS": "over 2.5", "r²SCAN": "over 2.5"}, "Marcus's_barrier_eV": {"HSE06": "over 2.5", "DD-r²SCAN": "over 2.5", "HISS": "over 2.5", "r²SCAN": 2.38}, "emitted_light_eV": {"HSE06": 3.93, "DD-r²SCAN": 4.62, "HISS": 4.72, "r²SCAN": 3.27}, "its_width_at_0_K_eV": {"HSE06": 0.67, "DD-r²SCAN": 0.68, "HISS": 0.68, "r²SCAN": 0.66}, "doubts_on_the_cross_section": "In HSE06 the capture releases over three times its relaxation energy, where one vibration gives far too little, and other routes usually take over. An attractive centre often captures much faster through its hydrogen-like states.", "direct_multiphonon_cross_section_at_300_K_cm²": {"HSE06": "under 1e-24", "DD-r²SCAN": "under 1e-24", "HISS": "under 1e-24", "r²SCAN": "under 1e-24"}, "in_HSE06": {"coupling_eV_per_u½Å": 0.012, "coupling_taken_at": "Ti_Si–H_i(-2)", "Sommerfeld_factor_at_300_K": 62.0}}, "agreement_between_methods": {"the_level_lies": {"in the gap's upper half": "HSE06, DD-r²SCAN, HISS and r²SCAN"}, "the_lower_barrier_on_the_curves_is": {"the electron's": "HSE06, DD-r²SCAN, HISS and r²SCAN"}, "the_electron's_capture_is": {"not inverted": "HSE06, DD-r²SCAN, HISS and r²SCAN"}, "the_hole's_capture_is": {"inverted": "HSE06, DD-r²SCAN, HISS and r²SCAN"}, "range_of_λ_among_the_hybrids_as_percent_of_its_mean": 5}, "atoms_in_HSE06": {"orbital_that_takes_the_carrier": "By Löwdin's projections at x = 0.5 and one k-point, which can make like atoms differ, it has 58% on Ti1 (mostly d), 11% on Si1 (mostly p) and 5% on N5 (mostly p), and 1% on the half of the atoms that is furthest from the defect.", "bonds_and_near_distances_that_change_most_Å_from_-2_to_-3": ["Si1–Ti1 2.612 → 2.405", "Si1–N6 1.780 → 1.885", "N7–Si2 1.750 → 1.849", "H1–Ti1 1.982 → 1.889", "N3–Ti1 1.979 → 2.054", "N4–Ti1 2.021 → 2.071"], "columns": "atom | place at x = 0, in Å from the defect's middle | move to x = 1, in Å | moments at x = 0 and 1, in μB | Bader charges likewise", "nearest_atoms": ["H1 | 0.85 0.34 -0.39 | -0.01 0.00 0.12 | 0.01 0.00 | -0.68 -0.64", "Ti1 | -0.85 -0.34 0.39 | 0.10 -0.10 0.02 | 0.73 0.00 | 1.88 1.75", "Si1 | 1.25 -1.25 -0.88 | -0.05 -0.04 0.16 | 0.06 0.00 | 3.10 2.65", "N1 | -0.12 -0.76 2.15 | -0.04 0.01 0.08 | 0.01 0.00 | -2.25 -2.27", "N2 | -0.44 -1.24 -1.29 | -0.01 0.01 -0.06 | 0.03 0.00 | -2.23 -2.21", "N3 | -1.32 1.58 0.52 | 0.01 -0.05 0.00 | 0.03 0.00 | -2.26 -2.28", "N4 | -2.76 -0.97 0.50 | 0.01 0.00 0.00 | 0.01 0.00 | -2.25 -2.27", "N5 | 2.31 -1.10 0.60 | 0.18 -0.05 0.00 | 0.03 0.00 | -2.38 -2.40", "N6 | 2.12 -0.88 -2.38 | -0.03 0.00 0.06 | 0.00 0.00 | -2.38 -2.37", "Si2 | 1.41 -1.47 2.03 | -0.08 0.03 -0.16 | 0.02 0.00 | 3.19 3.08", "N7 | 2.23 -0.98 3.50 | -0.03 0.01 -0.06 | 0.00 0.00 | -2.40 -2.38"]}, "curves_in_HSE06": {"columns": "x | Q in u½Å | the cell's energy in eV above its own minimum, of Ti_Si–H_i(-2) | of Ti_Si–H_i(-3). Brackets mark a point that the curve leaves out, as one charge's electrons are changing their state there or before it, and a dash one that wasn't obtained.", "points": ["-1.39 | -3.08 | 2.605 | –", "-1.03 | -2.28 | 1.407 | (3.337)", "-0.69 | -1.52 | 0.609 | 2.388", "-0.34 | -0.76 | 0.148 | 1.613", "0.00 | 0.00 | 0.000 | 0.967", "0.25 | 0.55 | 0.075 | 0.578", "0.50 | 1.10 | 0.296 | 0.274", "0.75 | 1.66 | 0.663 | 0.073", "1.00 | 2.21 | 1.184 | 0.000", "1.35 | 2.98 | 2.212 | 0.170", "1.65 | 3.64 | 3.393 | 0.628", "1.94 | 4.29 | 4.862 | 1.427", "2.23 | 4.94 | (6.612) | 2.628"]}, "host_crystal": {"primitive_cell_Å": ["0.0000 0.0000 -2.9061", "3.8027 -6.5865 0.0000", "-7.6055 0.0000 0.0000"], "supercell_matrix": [[0, 2, 1], [0, 1, -1], [-4, -1, 0]], "nearest_image_Å": 13.2, "means_over_directions_in_r²SCAN": {"optical_permittivity": 4.02, "static_permittivity": 7.75, "mean_longitudinal_optical_phonon_meV": 130}, "masses_of_one_band_and_valley_in_HSE06": {"electron": {"density_of_states": 0.71, "harmonic_mean": 0.47}, "hole": {"density_of_states": 1.0, "harmonic_mean": 0.96}}}, "notes_on_the_results": {"notes_with_values_in_HSE06_unless_they_name_another_method": ["This Ti_Si–H_i(-2) lies 0.32 eV above the lowest that was found at that charge, and so is metastable. The level between the two charges' lowest states is at 5.64 eV from the valence band's edge.", "At the other charge's structure Ti_Si–H_i(-3) has a lower electronic state than the one whose values are given: by 0.09 eV in HSE06 (net spin 2 μB), 0.34 eV in DD-r²SCAN (net spin 2 μB) and 0.38 eV in HISS (net spin 2 μB).", "In the search for starts this pair at -3 lay above its separated parts at every Fermi level, so there it isn't bound, and would last only while they can't move."]}, "run_times": ["HSE06 relaxation and search for lower electronic states in our DFT code, 4 runs (169 atoms): 23 to 87 s each on one H100.", "HSE06 in our DFT code: both charges' relaxations, the points of both curves, and the searches for lower electronic states (169 atoms): 186 s on one H100.", "HSE06 relaxation of the perfect supercell, and band edges in the primitive cell, in our DFT code (168 atoms): 27 s on one H200.", "HSE06 electron–phonon couplings with the band edges in our DFT code (169 atoms): 118 s on one H100.", "DD-r²SCAN in our DFT code: both charges' relaxations, the points of both curves, and the searches for lower electronic states (169 atoms): 234 s on one H100.", "DD-r²SCAN relaxation of the perfect supercell, and band edges in the primitive cell, in our DFT code (168 atoms): 17 s on one H200.", "HISS in our DFT code: both charges' relaxations, the points of both curves, and the searches for lower electronic states (169 atoms): 264 s on one H100.", "HISS relaxation of the perfect supercell, and band edges in the primitive cell, in our DFT code (168 atoms): 37 s on one H200.", "r²SCAN in our DFT code: both charges' relaxations, the points of both curves, and the searches for lower electronic states (169 atoms): 821 s on 32 vCPUs (AMD EPYC 9755).", "r²SCAN relaxation of the perfect supercell, and band edges in the primitive cell, in our DFT code (168 atoms): 12 s on 32 vCPUs (AMD EPYC)."]}